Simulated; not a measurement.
{"formula": "Pb2ReF8", "space_group": "P-1", "property": "band gap", "method": {"name": "HSE06, without phonons or spin–orbit coupling", "program": "dft", "known_error": "In our one test on a magnet of a 4d or 5d metal HSE06's gap was about 2 eV wider than the measured one, and in 44 magnetic insulators of 3d metals it missed by 0.7 eV on average."}, "notes": ["Whether the gap is direct is judged in the zone of the magnetic cell, which is twice as large as the crystal's primitive cell and folds its bands.", "Excitations within a partly filled d shell can absorb light far below this gap.", "Spin–orbit coupling, which is left out, may change this gap.", "The remaining notes are on the crystal's structure and ground state.", "The magnetic orders were compared without spin–orbit coupling, which is strong on Re, and can change which is lowest.", "r²SCAN+rVV10 can choose the wrong magnetic order, or give one to a crystal that really has none."], "caution": "The crystal's structure or ground state is in some doubt; see the notes after the results.", "structure": {"cell": {"a": 4.697, "b": 5.022, "c": 7.258, "alpha": 108.32, "beta": 104.5, "gamma": 94.92}, "sites": [["Pb", "2i", 0.3213, 0.3367, 0.6573], ["Re", "1a", 0, 0, 0], ["F", "2i", 0.2359, -0.004, 0.2634], ["F", "2i", 0.2591, 0.8107, 0.8491], ["F", "2i", 0.2454, 0.6075, 0.4515], ["F", "2i", 0.2379, 0.366, 0.0391]], "relaxed_in": "r²SCAN+rVV10", "starting_structure": "a calculated one from the Alexandria database"}, "values": {"band_gap_eV": 3.97, "gap_type": "indirect", "least_direct_gap_eV": 4.01, "band_gap_with_spin_orbit_eV": null}, "ground_state": {"method": "r²SCAN+rVV10", "program": "dft", "energy_above_hull_meV_per_atom": 0, "band_gap_eV": 2.55, "band_gap_with_spin_orbit_eV": 2.17, "magnetic_order": "antiferromagnetic"}, "notes_on_the_results": {"notes": ["HSE06 with spin–orbit coupling isn't set up here for magnets. The change that the coupling makes in r²SCAN+rVV10 would leave a gap of 3.59 eV, but what it does to this partly filled shell there needn't hold in HSE06.", "The remaining notes are on the crystal's structure and ground state.", "The crystal's relaxation moved far from the starting structure."]}, "run_times": {"this_property": ["HSE06 single point with band energies (22 atoms, 24 k-points, bands at 5 k-points, spin-polarised): 48 s on 16 vCPUs (Intel Xeon)."]}}